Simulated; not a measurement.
{"formula": "Cu3TaSe4", "space_group": "P-43m", "property": "Pockels effect", "method": {"name": "r²SCAN perturbation theory for χ⁽²⁾, the Raman tensors, the Born charges and the vibrations at Γ, in a clamped cell at 0 K and at low optical frequency", "program": "The DFT code, with our own scripts for combining those by Veithen, Gonze and Ghosez's formula", "known_error": "In our tests on ten bulk crystals with gaps over 1.5 eV in r²SCAN, a main entry was typically 16% from the measured one and 0.6 to 1.3 times it, but three or four times off against films of AlN and GaN, and other entries were rougher."}, "notes": ["r is in Voigt's notation, with x, y and z along a, b and c. Symmetry gives the entries that aren't listed, and all change sign in the inverted crystal.", "Each largest value is over all polarisations of the light and directions of the field. The field's sense, which isn't given, is the one that makes r positive, and its parts' signs follow that.", "A field E changes the refractive index n by −n³rE/2.", "Copper's filled 3d levels lie too high in r²SCAN, which often makes the gap far too narrow, so the electrons' response may be several times too large.", "A direction in square brackets is a lattice vector's.", "The values leave out spin–orbit coupling.", "The remaining notes are on the crystal's structure and ground state.", "r²SCAN puts Cu's and Ag's filled d levels too high, so such a compound's gap is typically 0.6 to 1.1 eV too narrow, and can close."], "values": {"largest_r_pm_per_V": 0.79, "largest_n3r_pm_per_V": 13.2, "largest_n3r_over_the_permittivity_along_the_field_pm_per_V": 1.94, "of_the_largest_r": {"light_polarised": "along [111]", "field": "along [111]", "electrons_part_pm_per_V": 0.93, "ions_part_pm_per_V": -0.15, "clamped_permittivity_along_the_field": 6.82, "vibrations_that_give_most": [{"frequency_cm-1": 119, "part_pm_per_V": -0.08, "kinetic_energy": "39% on Ta, 30% on Se and 30% on Cu"}, {"frequency_cm-1": 185, "part_pm_per_V": -0.05, "kinetic_energy": "56% on Cu and 44% on Se"}, {"frequency_cm-1": 280, "part_pm_per_V": -0.03, "kinetic_energy": "59% on Se and 34% on Ta"}]}, "r_pm_per_V": {"r41": 0.68}, "electrons_parts_pm_per_V": {"r41": 0.81}, "ions_parts_pm_per_V": {"r41": -0.13}, "refractive_index": 2.562}, "structure": {"cell": {"a": 5.669}, "sites": [["Cu", "3c", 0, 0.5, 0.5], ["Ta", "1b", 0.5, 0.5, 0.5], ["Se", "4e", 0.2513, 0.2513, 0.2513]], "relaxed_in": "r²SCAN", "starting_structure": "a calculated one from the Materials Project"}, "ground_state": {"method": "r²SCAN", "program": "dft", "energy_above_hull_meV_per_atom": 0, "magnetic_order": "none"}, "notes_on_the_results": {"notes": ["The electrons' response keeps r²SCAN's own gap, which is about 1.8 eV on its k-mesh, though a mesh can miss the band edges. The cell is clamped, as above its acoustic resonances, so the part that a piezoelectric strain adds is left out.", "The product n³r is largest for about the same light and field as r.", "The ratio of n³r to the clamped permittivity along the field is largest for about the same light and field as r."]}, "run_times": {"this_property": ["r²SCAN DFPT Raman tensors and χ⁽²⁾ with their ground state (8 atoms, 4×4×4 k-mesh, further k-points of its own for the field's response): 30 s on 16 vCPUs (AMD EPYC).", "r²SCAN DFPT Γ-point phonons, permittivity and Born charges with their ground state (8 atoms, 5×5×5 k-mesh, further k-points of its own for the field's response): 26 s on 16 vCPUs (AMD EPYC).", "Together these used 15 vCPU-minutes."]}}